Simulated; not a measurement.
{"formula": "MgHg2Se3", "space_group": "Imm2", "property": "point defect", "of": {"defect": "La on Hg's site"}, "method": {"name": "HSE06 supercell at one k-point, with the atoms held where r²SCAN+rVV10 left them after a search in PBEsol, and corrected for its size", "program": "VASP 6.6.1, with our DFT code for the band gap and the permittivities, and pydefect 0.10.1 for the correction"}, "notes": ["Charges from +1 to −1 were calculated, in a supercell of 48 atoms whose images lie 10.5 Å apart. There, at one mean-value k-point, away from Γ, VASP relaxed eleven defect structures with PBEsol, and then, with r²SCAN+rVV10, the best at each charge that the defect held. A relaxation stops, often at its first step in the second functional, once it is predicted to gain under 4 meV more in the first or 8 meV in the second, and that gain is counted. One that runs out of steps may have up to 50 meV left. The size correction (after Kumagai and Oba) uses a static permittivity of 14.3 to 16.9 by axis, from our DFT code's perturbation theory with r²SCAN. That functional gives this crystal a direct gap of only 0.53 eV, so the permittivity is a rough one, from a coarse k-mesh that avoids the points of high symmetry.", "Only the nearest neighbours are listed, so longer bonds may be left out.", "A shallow level's depth isn't the hybrid's own, since the model takes its mass and permittivity from the study in r²SCAN."], "caution": "Some of these results are doubtful; see the notes after them.", "values": {"host_band_gap_eV": 0.97, "stable_charges": [1, 0], "transition_levels": [{"charges": "+1/0", "above_valence_band_eV": 0.97, "below_conduction_band_eV": 0.0, "kind": "shallow donor"}]}, "structure": {"cell": {"a": 4.314, "b": 12.865, "c": 6.041}, "sites": [["Mg", "2a", 0, 0, 0], ["Hg", "4d", 0, 0.3343, 0.0058], ["Se", "2b", 0, 0.5, 0.2712], ["Se", "4d", 0, 0.1619, 0.2479]], "relaxed_in": "r²SCAN+rVV10", "starting_structure": "a calculated one from the Alexandria database"}, "ground_state": {"method": "r²SCAN+rVV10", "program": "our DFT code", "energy_above_hull_meV_per_atom": 36, "magnetic_order": "none"}, "notes_on_the_results": {"notes": ["VASP then ran HSE06 on two of the defect's structures and on the perfect cell, with the atoms held. Those are the states that were stable in r²SCAN or might become so, with any other spin that lay lowest in PBEsol but that neither of the two could hold, and the hybrid hasn't tested any other charge. The valence-band top is the perfect cell's highest level, moved by r²SCAN's step from its k-point to the true top, and the gap of 1.0 eV is HSE06's by our DFT code. These values leave out spin–orbit coupling, which narrows the ground state's gap by 0.08 eV.", "As the Fermi level rises through the gap, the defect's charge goes from +1 to 0. (+1/0) is shallow: no deeper state of its electron was found, and a hydrogen-like model with a calculated band mass of 0.091 free-electron masses binds it by under 0.01 eV. No negative state was found to be stable in the gap.", "Counting from the valence-band top, the study from r²SCAN+rVV10's energies, in the same gap, has (+1/0) shallow, under 0.01 eV from the conduction-band bottom by a hydrogen-like model.", "At a charge of +1, it has 4 Se at 2.86 Å, where Hg had 4 Se at 2.66 Å.", "In HSE06 some of the charge is in a band at a charge of 0, so that state is left out.", "Where La has a partly filled d or f shell, its levels are less sure, since its structures and spins come from semilocal functionals, and a hybrid too can misplace such a shell. At a charge of −1 the extra electrons spread widely from each of the search's usual starting structures that settled in PBEsol, whose conduction band lies too low. So four distorted starting structures were relaxed again at a k-point where that band lies 0.49 eV higher. The lowest structure that kept those electrons localised was relaxed in r²SCAN+rVV10 at the usual k-point, and kept them there too.", "These further numbers aren't settled. A state at a charge of 0 isn't counted, since some of the charge is in a band. If it is counted, then by HSE06's own states, at +1 and 0, (+1/0) lies 1.01 eV inside the conduction band. The energy of so spread an electron depends on the cell. At its one k-point, the perfect crystal's lowest empty level lies 1.20 eV above the conduction-band bottom, and the electron gains up to 0.10 eV by exchange with itself.", "The remaining notes are on the crystal's structure and ground state.", "In r²SCAN+rVV10, a gap as narrow as this crystal's is often half the real one, or less."], "on_the_method": {"known_error": "Twenty donors' levels were 0.13 eV from measured ones on average, but the eight deeper than 0.1 eV were 0.3 off and the worst 1.2."}}, "run_times": {"this_property": ["Our DFT code, r²SCAN single point, 2 runs (6 atoms): 7 s (72 k-points) and 12 s (240 k-points) on 4 vCPUs (Intel Xeon 6975P-C).", "Our DFT code, r²SCAN single point with band energies, 2 runs (6 atoms, 135 k-points): 13 s (bands at 4 k-points) and 34 s (bands at 136 k-points) on 4 vCPUs.", "Our DFT code, HSE06 single point (6 atoms, 135 k-points): 59 s on 16 vCPUs (AMD EPYC).", "Our DFT code, r²SCAN single point with band energies (6 atoms, 135 k-points, bands at 4 k-points): 7 s on 4 vCPUs (AMD EPYC).", "Our DFT code, r²SCAN DFPT permittivity and Born charges with their ground state (6 atoms, 48 k-points): 3.3 min on 4 vCPUs (Intel Xeon 6975P-C).", "Our DFT code, r²SCAN DFPT Γ-point phonons with their ground state (6 atoms, 48 k-points): 7.2 min on 4 vCPUs (AMD EPYC).", "pydefect, finite-size charge corrections, 12 runs: 2 to 3 s each on 4 vCPUs (AMD EPYC), summing to 31 s.", "Its runs, timed or not, include those on the perfect crystal, and the semilocal search for the defect's structures."]}}